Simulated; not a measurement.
{"material": "amorphous SiO₂/largely crystalline HfO₂ with an oxide layer of 50% Hg and 50% Sc", "family": "dipole layers between amorphous silica and largely crystalline hafnia", "design": {"dopant": "Sc", "codopant": "Hg", "share": 50}, "added_cations_1e14_per_cm2": {"Hg": 3.63, "Sc": 3.63}, "method": "Learned potentials made this structure. NEP89 quenched the two films, and PET-MAD relaxed them, and then, with every mass set to 25 u, melted the middle of the stack at 5000 K, held it at 3200 K for 4.5 ps, cooled it to 1400 K in 9 ps and then to 100 K, and relaxed it. r²SCAN at 500 eV (PAW, Γ point, dipole correction) then relaxed it for up to 12 steps, towards 0.12 eV/Å. Atoms tagged 0 stayed where the potentials put them, and those tagged 2 moved as one body. The undoped stacks' and crystalline oxides' values were calculated beforehand in the DFT code, with the same PAW files. A threshold shift is the vacuum step of a blank, which is the same stack with a layer of HfO₂, less this stack's.", "check_against_measurements": "This method missed its check: for six elements, differences between mean shifts were 0.32 V off, where 0.25 was allowed and predicting no change gives 0.44. That supports a large change's direction, and not its size. The other quantities are unchecked. No measured shift was compared for Hg. Measured with Sc alone, in other stacks: −0.05 V for a whole film of its oxide, with fixed charge taken out (Adachi et al., ECS Transactions 11(4), 157, 2007).", "limits": "There is no silicon channel, gate metal or fixed charge, and the layer was put at the interface by hand. The potentials have no explicit long-range electrostatics. PET-MAD's energies favour large dipoles more than r²SCAN's do, so it probably exaggerates differences between layers. The slab's free faces can set its gap. The melt's height is fixed by an assumed volume for each oxide, which the added thickness mostly repeats.", "note": "This is one small glass. Its step scatters from glass to glass by 0.6 to 1.2 V, depending on the layer, so only the mean of many is a prediction. A state's shares are as the DFT code divides it among the atoms, and another division would give other shares.", "zero_of_the_shifts": "The blank only adds HfO₂ to HfO₂, which should shift nothing, yet its vacuum step lies 0.26 ± 0.05 V from that of the stack with no layer, for an unknown cause. So the zero of these shifts is unsure by about that much, and those from the blank were mostly more negative than the measured ones.", "r2SCAN": {"vacuum_step_hafnia_less_silica_eV": -1.219, "slab_gap_eV": 1.331, "highest_filled_state_shares": {"O": 0.95, "Si": 0.0, "Hf": 0.05, "Hg": 0.0, "Sc": 0.0}, "lowest_empty_state_shares": {"O": 0.45, "Si": 0.01, "Hf": 0.02, "Hg": 0.5, "Sc": 0.02}, "threshold_shift_V": -0.274, "largest_force_left_eV_per_angstrom": 1.248, "dopants": {"Hg": {"effective_coordination_number": 2.65, "oxygen_bond_angstrom": 2.114, "share_of_its_oxygens_on_Si": 0.33, "share_of_its_oxygens_on_Hf": 0.67}, "Sc": {"effective_coordination_number": 4.9, "oxygen_bond_angstrom": 2.044, "share_of_its_oxygens_on_Si": 0.29, "share_of_its_oxygens_on_Hf": 0.71}}, "Si_O_Si_bridges": 44, "oxygens_on_one_Si": 8, "O_O_bonds": 0}, "HSE06_on_that_structure": {"vacuum_step_hafnia_less_silica_eV": -1.245, "slab_gap_eV": 2.349}, "structure_from_the_learned_potentials": {"cell_angstrom": [10.5, 10.5, 29.0], "elements": "O Si Si O O Si Si O O Si O O Si O O O O O Si O O O O O O O O O Si O O Si O O O Si Si O O O Si O O O Si O O Si O O Si Si Si O Si O O O O Si O O Si Si Si O Si Si O O O O Hf Hf O Hf Hf O O O Hf Hf O O O O O O O O O O Hf O O O Hf Hf Hf O O O O O O Hf O Hf O O O O O O O O O Hf Hf Hf O O O Hf O O O Hf O O Hf Hf Hf O O Hf O O Hf O O Hf O Hf O O Hg Sc Sc Hg O O O O O Sc Sc O Hg Hg O O", "tags": "100010111110100100110000101010101110111100001000010111000110101000100110121112112212122212122221121221112221121211222221211111121211212222111122111111111111111111", "positions_angstrom": [[10.446, 0.131, 9.934], [2.773, 7.508, 6.118], [5.548, 6.995, 6.922], [3.584, 1.217, 7.863], [2.368, 0.931, 10.188], [3.217, 6.475, 8.629], [0.24, 4.001, 11.628], [2.79, 7.493, 19.992], [4.518, 10.186, 9.927], [4.82, 9.367, 11.318], [8.427, 2.394, 9.318], [2.497, 7.604, 7.718], [3.486, 9.483, 14.056], [8.548, 8.969, 5.96], [0.393, 4.509, 6.697], [1.068, 4.783, 18.174], [6.854, 7.806, 7.434], [10.115, 5.268, 9.06], [3.778, 1.069, 9.459], [5.141, 7.777, 11.097], [9.142, 8.653, 8.531], [6.147, 5.694, 6.161], [2.276, 0.732, 5.731], [8.913, 0.657, 7.498], [0.656, 2.774, 10.611], [10.33, 0.14, 5.353], [8.569, 9.309, 11.937], [8.212, 4.478, 7.404], [8.861, 7.66, 12.236], [4.796, 1.503, 5.581], [9.091, 3.865, 11.584], [2.027, 4.667, 6.651], [2.977, 6.775, 10.18], [1.318, 7.246, 17.891], [4.516, 2.439, 9.918], [0.05, 9.358, 8.951], [5.391, 3.781, 9.681], [4.382, 8.369, 14.831], [6.131, 10.09, 11.945], [4.022, 0.331, 14.799], [6.69, 4.342, 6.861], [7.545, 0.778, 5.237], [4.416, 7.71, 5.966], [2.776, 3.269, 6.241], [7.572, 10.454, 11.329], [5.593, 3.934, 8.004], [2.401, 5.958, 5.683], [9.656, 5.201, 7.512], [9.346, 6.672, 6.902], [8.028, 1.465, 11.765], [8.824, 0.057, 5.966], [0.911, 1.177, 10.805], [10.367, 6.489, 10.181], [0.573, 7.934, 9.736], [1.202, 10.078, 6.058], [2.55, 5.073, 8.139], [4.798, 6.534, 8.283], [8.898, 6.865, 10.812], [4.78, 5.081, 10.397], [6.364, 1.635, 5.994], [6.684, 3.567, 10.631], [6.475, 1.238, 7.576], [8.091, 2.843, 10.86], [3.366, 1.736, 6.348], [7.773, 1.135, 8.56], [0.888, 9.844, 7.649], [4.216, 6.406, 11.186], [8.456, 7.984, 7.226], [6.737, 3.186, 5.749], [0.684, 5.505, 11.2], [7.437, 0.026, 9.703], [1.851, 8.677, 5.465], [4.884, 3.205, 19.581], [4.603, 2.243, 23.337], [0.708, 0.743, 12.322], [9.81, 5.903, 18.317], [1.093, 8.59, 19.606], [2.852, 1.094, 23.761], [6.355, 9.453, 20.022], [7.881, 6.988, 13.327], [2.85, 10.16, 22.234], [6.355, 10.159, 22.232], [6.624, 0.952, 16.043], [4.602, 3.496, 21.755], [7.593, 7.009, 18.652], [6.354, 8.786, 23.702], [9.853, 8.785, 23.713], [8.113, 8.748, 21.75], [9.811, 9.542, 14.959], [2.85, 6.347, 23.762], [9.894, 9.906, 20.159], [4.602, 0.771, 21.946], [9.85, 4.905, 22.238], [8.102, 6.024, 21.942], [6.353, 1.094, 23.76], [7.044, 8.746, 15.707], [8.193, 8.657, 19.562], [4.602, 7.493, 23.334], [7.513, 2.819, 16.441], [1.094, 8.747, 21.75], [8.105, 3.498, 21.753], [1.083, 9.9, 18.082], [8.236, 4.576, 17.933], [6.426, 2.097, 20.052], [1.101, 0.774, 21.945], [2.849, 4.906, 22.24], [4.601, 6.021, 21.947], [1.128, 3.305, 19.585], [6.11, 3.338, 17.779], [6.354, 3.535, 23.708], [3.131, 2.227, 19.506], [8.104, 0.774, 21.942], [10.37, 7.732, 12.764], [6.335, 4.762, 20.06], [1.101, 3.496, 21.758], [2.848, 8.786, 23.702], [6.352, 6.346, 23.761], [8.104, 2.241, 23.336], [6.352, 4.907, 22.237], [8.1, 3.18, 19.604], [4.603, 8.746, 21.75], [6.101, 6.064, 16.1], [2.817, 10.008, 20.077], [2.833, 5.974, 18.658], [8.449, 1.942, 17.994], [9.898, 2.194, 20.039], [9.793, 4.685, 20.069], [8.104, 7.493, 23.333], [4.254, 4.704, 18.116], [9.848, 3.533, 23.712], [7.912, 6.326, 15.219], [4.489, 8.778, 19.55], [1.099, 7.494, 23.335], [2.72, 4.714, 20.192], [9.849, 6.342, 23.763], [9.852, 10.155, 22.236], [9.852, 1.09, 23.763], [1.1, 6.022, 21.947], [6.186, 5.58, 18.112], [9.046, 1.641, 15.513], [4.767, 7.112, 18.484], [8.291, 10.209, 16.039], [2.852, 3.536, 23.713], [1.101, 2.24, 23.34], [9.453, 6.613, 16.4], [7.961, 4.347, 15.14], [10.22, 2.66, 14.298], [10.015, 0.8, 18.601], [0.296, 9.554, 13.257], [0.794, 8.317, 16.121], [1.919, 9.201, 14.342], [9.921, 7.413, 19.664], [4.299, 9.935, 17.856], [1.089, 1.951, 18.069], [3.638, 9.517, 12.416], [2.668, 0.652, 18.35], [5.297, 9.817, 16.037], [8.692, 9.719, 17.905], [4.784, 6.051, 14.438], [4.398, 3.012, 14.594], [0.829, 3.785, 13.112], [3.772, 6.048, 12.669]]}, "structure_after_r2SCAN": {"cell_angstrom": [10.5, 10.5, 29.0], "elements": "O Si Si O O Si Si O O Si O O Si O O O O O Si O O O O O O O O O Si O O Si O O O Si Si O O O Si O O O Si O O Si O O Si Si Si O Si O O O O Si O O Si Si Si O Si Si O O O O Hf Hf O Hf Hf O O O Hf Hf O O O O O O O O O O Hf O O O Hf Hf Hf O O O O O O Hf O Hf O O O O O O O O O Hf Hf Hf O O O Hf O O O Hf O O Hf Hf Hf O O Hf O O Hf O O Hf O Hf O O Hg Sc Sc Hg O O O O O Sc Sc O Hg Hg O O", "tags": "100010111110100100110000101010101110111100001000010111000110101000100110121112112212122212122221121221112221121211222221211111121211212222111122111111111111111111", "positions_angstrom": [[10.469, 0.148, 9.922], [2.773, 7.508, 6.118], [5.548, 6.995, 6.922], [3.584, 1.217, 7.863], [2.388, 0.99, 10.194], [3.217, 6.475, 8.629], [0.25, 4.035, 11.588], [2.657, 8.001, 19.833], [4.502, 10.181, 9.92], [4.789, 9.395, 11.323], [8.424, 2.39, 9.326], [2.497, 7.604, 7.718], [3.318, 9.77, 14.011], [8.548, 8.969, 5.96], [0.393, 4.509, 6.697], [0.91, 5.288, 18.112], [6.854, 7.806, 7.434], [10.115, 5.268, 9.06], [3.792, 1.083, 9.451], [5.081, 7.798, 11.149], [9.142, 8.653, 8.531], [6.147, 5.694, 6.161], [2.276, 0.732, 5.731], [8.913, 0.657, 7.498], [0.699, 2.86, 10.541], [10.33, 0.14, 5.353], [8.59, 9.395, 11.881], [8.212, 4.478, 7.404], [8.84, 7.738, 12.166], [4.796, 1.503, 5.581], [9.11, 3.863, 11.56], [2.027, 4.667, 6.651], [2.947, 6.787, 10.176], [1.078, 7.727, 17.811], [4.586, 2.418, 9.923], [0.05, 9.358, 8.951], [5.394, 3.799, 9.669], [4.102, 8.638, 14.871], [6.121, 10.076, 11.953], [3.948, 0.61, 14.765], [6.69, 4.342, 6.861], [7.545, 0.778, 5.237], [4.416, 7.71, 5.966], [2.776, 3.269, 6.241], [7.528, 10.501, 11.307], [5.593, 3.934, 8.004], [2.401, 5.958, 5.683], [9.656, 5.201, 7.512], [9.346, 6.672, 6.902], [7.933, 1.516, 11.765], [8.824, 0.057, 5.966], [0.914, 1.258, 10.738], [10.366, 6.504, 10.155], [0.583, 7.949, 9.736], [1.202, 10.078, 6.058], [2.55, 5.073, 8.139], [4.798, 6.534, 8.283], [8.896, 6.907, 10.772], [4.729, 5.074, 10.402], [6.364, 1.635, 5.994], [6.708, 3.674, 10.604], [6.475, 1.238, 7.576], [8.073, 2.881, 10.843], [3.366, 1.736, 6.348], [7.773, 1.135, 8.56], [0.888, 9.844, 7.649], [4.176, 6.412, 11.169], [8.456, 7.984, 7.226], [6.737, 3.186, 5.749], [0.679, 5.553, 11.2], [7.418, 0.031, 9.693], [1.851, 8.677, 5.465], [4.624, 3.788, 19.474], [4.44, 2.781, 23.226], [0.645, 0.919, 12.27], [9.618, 6.414, 18.249], [0.93, 9.108, 19.512], [2.689, 1.632, 23.65], [6.215, 9.947, 19.877], [7.81, 7.12, 13.21], [2.687, 10.698, 22.123], [6.192, 10.696, 22.121], [6.498, 1.19, 15.89], [4.44, 4.034, 21.644], [7.532, 7.478, 18.507], [6.192, 9.324, 23.591], [9.69, 9.323, 23.602], [7.951, 9.286, 21.639], [9.624, 9.813, 14.764], [2.687, 6.885, 23.651], [9.728, 10.426, 20.02], [4.44, 1.309, 21.835], [9.687, 5.443, 22.127], [7.939, 6.561, 21.831], [6.191, 1.632, 23.649], [6.9, 8.952, 15.636], [8.066, 9.168, 19.474], [4.439, 8.031, 23.223], [7.467, 3.195, 16.414], [0.931, 9.285, 21.639], [7.942, 4.036, 21.642], [0.941, 10.384, 17.949], [7.924, 4.921, 17.812], [6.212, 2.716, 19.798], [0.939, 1.312, 21.834], [2.686, 5.444, 22.129], [4.438, 6.558, 21.836], [0.999, 3.782, 19.478], [5.61, 3.468, 17.244], [6.191, 4.073, 23.597], [2.924, 2.736, 19.432], [7.942, 1.312, 21.831], [10.311, 7.826, 12.768], [6.133, 5.298, 19.868], [0.938, 4.034, 21.647], [2.685, 9.324, 23.591], [6.189, 6.883, 23.65], [7.942, 2.779, 23.225], [6.189, 5.445, 22.126], [8.004, 3.65, 19.58], [4.44, 9.284, 21.639], [6.016, 6.377, 15.958], [2.641, 10.516, 19.975], [2.654, 6.49, 18.532], [8.199, 2.34, 18.032], [9.81, 2.676, 19.917], [9.577, 5.194, 19.939], [7.941, 8.031, 23.222], [4.135, 5.284, 18.009], [9.685, 4.071, 23.601], [7.861, 6.59, 15.104], [4.329, 9.314, 19.465], [0.936, 8.032, 23.224], [2.611, 5.221, 20.06], [9.686, 6.88, 23.652], [9.69, 10.693, 22.125], [9.689, 1.628, 23.652], [0.937, 6.56, 21.836], [6.036, 6.181, 18.018], [9.001, 1.914, 15.625], [4.682, 7.738, 18.267], [8.15, 10.457, 15.87], [2.689, 4.074, 23.602], [0.938, 2.778, 23.229], [9.367, 6.912, 16.282], [7.895, 4.625, 15.028], [10.154, 2.812, 14.291], [9.873, 1.288, 18.42], [0.142, 9.721, 13.099], [0.668, 8.668, 15.983], [1.748, 9.648, 14.301], [9.773, 7.911, 19.6], [4.123, 10.462, 17.758], [0.946, 2.467, 17.912], [3.608, 9.661, 12.41], [2.494, 1.139, 18.276], [5.167, 9.858, 16.071], [8.567, 10.14, 17.754], [4.754, 6.313, 14.345], [4.382, 2.557, 15.757], [0.799, 3.839, 13.089], [3.735, 6.061, 12.668]]}, "run_times": ["melt and quench of 2 cells with the learned potential PET-MAD, 64 runs (162 atoms): 2,800 to 8,957 s each on 4 vCPUs (AMD EPYC, Intel Xeon).", "r²SCAN relaxation, 122 runs (162 atoms): 133 to 1,452 s each on 16 vCPUs (AMD EPYC, Intel Xeon).", "HSE06 single point, 2 runs (162 atoms): 422 to 810 s each on 16 vCPUs (AMD EPYC, Intel Xeon)."]}